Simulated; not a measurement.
{"formula": "Cs3Sb", "space_group": "P6_3/mmc", "property": "electric field gradients and quadrupole couplings", "method": {"name": "r²SCAN+rVV10", "program": "dft", "known_error": "In our tests on 74 crystals, 83 quadrupole couplings of various elements lay typically 10% from the measured ones, and within 25% four times in five, though small ones can be far off."}, "notes": ["The gradients are for atoms at rest. Vzz is the tensor's principal value of largest size. A coupling is the size of eQVzz/h, for the isotope's tabulated quadrupole moment Q (Stone, IAEA, INDC(NDS)-0833, 2021). A site's number counts its element's sites in the structure's order.", "Spin–orbit coupling is left out, which can move the gradients at and beside Sb. In our tests it moved some heavy elements' by next to nothing, and Bi's in Bi₂Se₃ by over half."], "caution": "The crystal's structure or ground state is in some doubt; see the notes after the results.", "structure": {"cell": {"a": 6.547, "c": 11.599}, "sites": [["Cs", "2b", 0, 0, 0.25], ["Cs", "4f", "1/3", "2/3", 0.5843], ["Sb", "2c", "1/3", "2/3", 0.25]], "relaxed_in": "r²SCAN+rVV10", "starting_structure": "a calculated one from the Open Quantum Materials Database"}, "values": {"sites": {"Cs1": {"Vzz_1e21_V_per_m2": 15.5, "asymmetry": 0.0, "isotope": "133Cs", "quadrupole_coupling_size_MHz": 1.29, "highest_NQR_line_MHz": 0.276}, "Cs2": {"Vzz_1e21_V_per_m2": -5.13, "asymmetry": 0.0, "isotope": "133Cs", "quadrupole_coupling_size_MHz": 0.426, "highest_NQR_line_MHz": 0.091}, "Sb": {"Vzz_1e21_V_per_m2": 2.94, "asymmetry": 0.0, "Vzz_axis": "along c (towards a neighbouring Cs)", "isotope": "121Sb", "quadrupole_coupling_size_MHz": 38.7, "highest_NQR_line_MHz": 11.6}}}, "ground_state": {"method": "r²SCAN+rVV10", "program": "dft", "energy_above_hull_meV_per_atom": 29, "magnetic_order": "none"}, "notes_on_the_results": {"notes": ["By Löwdin's projections, Sb's p orbital along the axis of Vzz holds 1.30 electrons, and the two across it 1.31 each on average. These counts move charge from anions to cations, so they compare only between sites with like neighbours, and to about 0.03 electron. In our tests an imbalance of under 0.2 electron followed the gradient poorly.", "The remaining notes are on the crystal's structure and ground state.", "The crystal lies 29 meV per atom above another structure of this formula, one from our own calculations in space group Pmmn.", "Another structure of this formula, one from the Materials Project in space group Fm-3m, lies 23 meV per atom below the crystal.", "In r²SCAN+rVV10, a gap as narrow as this crystal's is often half the real one, or less."]}, "run_times": {"this_property": ["r²SCAN+rVV10 single point with electric field gradients (8 atoms, 144 k-points): 26 s on 4 vCPUs (Intel Xeon).", "r²SCAN+rVV10 single point (8 atoms, 144 k-points): 42 s on 4 vCPUs (Intel Xeon).", "Together these used 4.5 vCPU-minutes."]}}